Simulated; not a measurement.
{"formula": "Ag2Mg2SeO6", "space_group": "C2/m", "property": "Bader charges", "method": {"name": "r²SCAN, with Bader's analysis of the density", "program": "our DFT code", "known_error": "In our tests on over 100 crystals, our DFT code's and VASP's mean charges of an element differed by 0.01 e in the median, and by about 0.3 e at most, in perchlorates, where our DFT code's match a calculation with all the electrons."}, "notes": ["A Bader charge is not an oxidation state: in a salt it's usually smaller, and in an alloy it also counts how the atoms share the space.", "Our own script averages the atoms' charges, and gives any maximum of the density on a bond between two like atoms of a non-metal or metalloid to those atoms.", "The remaining notes are on the crystal's structure and ground state.", "r²SCAN puts Cu's and Ag's filled d levels too high, so such a compound's gap is typically 0.8 to 1.5 eV too narrow, and can close."], "structure": {"cell": {"a": 5.136, "b": 8.961, "c": 6.12, "beta": 93.85}, "sites": [["Ag", "4g", 0, 0.1594, 0], ["Mg", "4h", 0, 0.3359, 0.5], ["Se", "2c", 0, 0, 0.5], ["O", "4i", 0.3008, 0, 0.6583], ["O", "8j", 0.1342, 0.1503, 0.3348]], "relaxed_in": "r²SCAN", "starting_structure": "a calculated one from the Alexandria database"}, "values": {"mean_charges_e": {"Ag": 0.6, "Mg": 1.76, "Se": 2.83, "O": -1.26}, "mean_basin_volumes_Å3": {"Ag": 21.7, "Mg": 4.6, "Se": 6.4, "O": 13.5}}, "ground_state": {"method": "r²SCAN", "program": "our DFT code", "energy_above_hull_meV_per_atom": 37, "magnetic_order": "none"}, "run_times": {"this_property": ["Our DFT code, r²SCAN single point with Bader charges (11 atoms, 300 k-points): 22 s on 4 vCPUs (AMD EPYC)."]}}